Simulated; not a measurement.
{"what": "The least recoil energy that knocks HfCl₂ off a surface, as in sputtering and in the ion step of plasma atomic layer etching", "surface": "bare monoclinic HfO₂(-111), then modified (O replaced by 2 Cl: 4 in the cell, or 3.1 per nm²)", "kick": "It's given to the group HfCl₂, led by its Hf, with ligands that it shared with its neighbours, along the outward normal. All its atoms get the same velocity, whereas a real collision usually hits one. Of a recoil of the Hf alone, only 72% would be the motion of the group as a whole, so its threshold could be quite different.", "series": "Other records change the material, its ending, the modifier, its coverage, the kicked atoms or the angle.", "method": "Born–Oppenheimer molecular dynamics in plane-wave PAW DFT, with r²SCAN in VASP, a cutoff of 400 eV and no dipole correction. It has Γ alone, Gaussian smearing of 0.08 eV, whose free energy it follows, and the PAW files Cl, Hf_pv and O.", "search": "The kicked atoms are given one common velocity, and the rest start still, at 0 K. Velocity Verlet moves them on VASP's forces, with no thermostat and a time step that keeps each move under about 0.1 Å. As bonds stretch, the electrons are solved again from spin-polarised starts, and a lower state is taken. A trial near the threshold then goes back to about where that state became the lower. The energy that it still gains is added to the outward motion of the kicked atoms and their ligands. A trial ends once the leading atom has turned back, or has come clear, with whatever it carries, by 2.5 Å more than the covalent radii's sum and at least 4 Å, or by 0.8 Å less once it's over the whole slab and pulled by under 0.2 eV/Å. One that does neither in 1.6 ps or 700 steps, or that nears the slab's next image, counts as not leaving. One that is clear counts as leaving if it has energy to spare. That is its kinetic energy along the normal, less the binding that remains and the numerical drift of the total energy, of which a hot molecule, or one with atoms that weren't kicked, is charged only its rise's share. The binding comes from the slab and the fragment calculated apart, each neutral and as it stands. Kicks are tried until one that takes it off and one that doesn't lie within 6%. That assumes that a stronger kick never does less, which can fail where the atom runs into others or can take them with it. Where that seemed likely, a weaker kick was tried too.", "limits": "This is one site and one direction, and counts only the first flight. What leaves is taken to be neutral, and the electrons stay in their lowest state that was found. Their total spin is free to change, which a real flight may be too quick for, and would then cost more. There are no vibrations, which would spread the threshold, and no spin–orbit coupling, which would lower it for a heavy open-shell atom. It isn't the ion energy at which sputtering begins, since an ion passes on only part of its energy, and that has to be turned outwards.", "check_against_measurements": "Three thresholds in r²SCAN were checked against electron-beam damage. A threshold's largest part is the energy to free an atom, which was checked by 24 elements' cohesive energies, without zero-point or spin–orbit terms. In r²SCAN those are a mean of 0.36 eV (6%) off, and the differences between elements 0.51 eV (25%), of which 94% have the right sign. The three thresholds meet the marks that were set beforehand, and those differences miss theirs, of 20%. Neither check has a surface of this sort, so it's unchecked.", "slab": "Hf₃₆Cl₈O₆₈, over 131 Å². The slab was cut from the bulk crystal, with 3 trilayers, of which the lowest is held. Its back is bare and relaxed. The modified layer is the lowest, in r²SCAN+rVV10 in our DFT code, of those that learned potentials proposed after 9,087 trial structures. A plasma leaves a layer that is less ordered, and often thicker. Its lattice is r²SCAN+rVV10's, from our DFT code. Its free atoms were relaxed in r²SCAN in VASP, to a largest force of 0.04 eV/Å.", "threshold_in_r²SCAN": {"eV": 29.4, "between_eV": [29.03, 29.72], "found": "as the middle of those two kicks, to within 1.2%", "the_Hf_leaves_just_above_it_as": "HfCl₂O"}, "the_kicked_atoms": {"about": "In r²SCAN, before the kick. Bonds are judged by distance, up to 1.25 times the covalent radii's sum, but none is counted between a compound's cations, and only one for an H on a non-metal. Bader's charges scatter by about 0.1 e between like atoms.", "kicked_mass_Da": 249.4, "depth_of_the_Hf_under_the_highest_atom_Å": 2.33, "bonds_to_the_rest_Å": {"Hf–O": [1.97, 1.98, 2.03, 2.14], "Cl–Hf": [2.62, 2.68, 2.71]}, "bonds_within_the_group_Å": {"Hf–Cl": [2.52, 2.75]}, "in_the_way": "Going straight, a kicked Hf would pass 3.42 Å from Cl 108. They're 4.14 Å apart at rest, and their covalent radii sum to 2.77.", "Bader_charges_e": {"the_kicked_Hf": 2.54, "the_whole_group": 1.19, "mean_of_the_atoms_that_hold_it": {"Hf": 2.58, "O": -1.29}}, "the_slab's_gap_on_these_k_points_eV": 3.95}, "frozen_removal_energy": {"about": "The energy to take the kicked atoms far away with every atom frozen, theirs and the slab's, as single points on the r²SCAN structure. The slab and the free atoms are each neutral, and each the lowest that a few starting spins led to. The other methods start from r²SCAN's electronic states, and only rVV10 has long-range dispersion. Nothing relaxes, so it's more than a desorption energy.", "eV": {"r²SCAN": 19.44, "r²SCAN+rVV10": 20.1, "PBEsol": 19.08, "RPBE": 16.4, "HSE06": 19.36}, "the_methods": "agree that it costs energy", "spread_eV": 3.7, "spread_%_of_r²SCAN's": 19.0, "moments_in_r²SCAN_μB": {"free HfCl₂": 0, "the slab that is left": 2.0}}, "trials_in_r²SCAN": [{"kick_eV": 24.68, "outcome": "the Hf turned back", "after_fs": 443, "steps_calculated": 165, "highest_rise_of_the_group's_centre_Å": 4.79, "drift_of_the_total_energy_%_of_the_kick": 3.2}, {"kick_eV": 27.52, "outcome": "the Hf turned back", "after_fs": 411, "steps_calculated": 168, "highest_rise_of_the_group's_centre_Å": 5.06, "drift_of_the_total_energy_%_of_the_kick": 3.0}, {"kick_eV": 29.03, "outcome": "HfCl₄ comes clear, but would fall back", "after_fs": 652, "steps_calculated": 252, "highest_rise_of_the_group's_centre_Å": 6.15, "binding_that_remains_eV": 0.04, "spare_eV": -0.29, "gained_by_changes_of_spin_state_eV": 0.06, "drift_of_the_total_energy_%_of_the_kick": 3.3}, {"kick_eV": 29.72, "outcome": "HfCl₂O leaves", "after_fs": 386, "steps_calculated": 163, "highest_rise_of_the_group's_centre_Å": 6.53, "kinetic_energy_along_the_normal_eV": 0.94, "binding_that_remains_eV": 0.28, "spare_eV": 0.3, "drift_of_the_total_energy_%_of_the_kick": 2.7}, {"kick_eV": 31.35, "outcome": "HfCl₂O leaves", "after_fs": 301, "steps_calculated": 156, "highest_rise_of_the_group's_centre_Å": 6.63, "kinetic_energy_along_the_normal_eV": 2.47, "binding_that_remains_eV": 0.13, "spare_eV": 2.02, "drift_of_the_total_energy_%_of_the_kick": 2.2}, {"kick_eV": 34.4, "outcome": "HfCl₂O leaves", "after_fs": 233, "steps_calculated": 134, "highest_rise_of_the_group's_centre_Å": 6.74, "kinetic_energy_along_the_normal_eV": 6.36, "binding_that_remains_eV": 0.22, "spare_eV": 5.88, "drift_of_the_total_energy_%_of_the_kick": 1.4}], "the_slowest_flight_that_left": {"about": "In r²SCAN, after the kick of 29.72 eV. The rise, the kinetic energy and the pull are along the normal, for the centre of mass of the kicked atoms with any ligands that hung on them, less any that have broken away. Their moment is that within the PAW spheres, which hold only part of it.", "columns": ["fs", "rise_Å", "kinetic_energy_eV", "the_cell's_potential_energy_eV", "pull_back_eV_per_Å", "moment_μB"], "rows": [[10.59, 0.5, 27.57, 2.02, 7.05, 0.0], [22.52, 1.03, 23.45, 5.32, 7.98, 0.0], [35.32, 1.55, 19.49, 8.18, 7.15, 0.0], [49.07, 2.06, 16.03, 10.59, 6.6, 0.0], [63.58, 2.54, 12.86, 12.73, 6.52, 0.0], [79.66, 3.02, 9.73, 15.12, 6.72, 0.0], [99.76, 3.52, 6.28, 16.97, 7.08, 0.0], [126.53, 4.01, 2.95, 17.79, 5.87, 0.0], [170.31, 4.53, 1.81, 17.74, -0.41, 0.0], [219.05, 5.01, 1.17, 18.88, 4.31, 0.0], [279.58, 5.52, 1.44, 17.13, -0.81, 0.0], [325.04, 6.0, 1.15, 17.95, 0.12, 0.0], [383.05, 6.51, 0.84, 18.58, 1.15, 0.0]], "hardest_pull_eV_per_Å": 8.01, "at_a_rise_of_Å": 0.94, "as_HfCl₂O_comes_clear": {"angle_from_the_normal_deg": 62, "kinetic_energy_of_its_sideways_motion_eV": 3.25, "kinetic_energy_of_its_rotation_and_vibration_eV": 0.67, "kinetic_energy_of_the_slab_eV": 7.21, "largest_move_of_an_atom_of_the_slab_Å": 4.09}}, "tests_of_the_method": {"The frozen removal energy in r²SCAN on a shifted 2×2 mesh": {"eV": 19.45, "difference_eV": 0.0, "difference_%": 0.0}}, "structure": {"about": "In Å, with atoms counted from 0.", "cell": [[11.87, 0.0, 0.0], [-4.945, 11.033, 0.0], [0.0, 0.0, 24.1]], "symbols": ["O", "O", "O", "O", "O", "O", "O", "O", "O", "Hf", "Hf", "Hf", "O", "O", "O", "Hf", "Hf", "Hf", "Hf", "Hf", "Hf", "O", "O", "O", "Hf", "Hf", "Hf", "O", "O", "O", "O", "O", "O", "O", "O", "O", "O", "O", "O", "O", "O", "O", "O", "O", "O", "Hf", "Hf", "Hf", "O", "O", "O", "Hf", "Hf", "Hf", "Hf", "Hf", "Hf", "O", "O", "O", "Hf", "Hf", "Hf", "O", "O", "O", "O", "O", "O", "O", "O", "O", "O", "O", "O", "O", "O", "O", "O", "O", "O", "Hf", "Hf", "Hf", "O", "O", "O", "Hf", "Hf", "Hf", "Hf", "Hf", "Hf", "O", "O", "O", "Hf", "Hf", "Hf", "O", "O", "O", "O", "O", "Cl", "Cl", "Cl", "Cl", "Cl", "Cl", "Cl", "Cl"], "positions": [[-3.286, 10.529, 2.0], [2.319, 6.852, 2.0], [7.924, 3.174, 2.0], [4.985, 4.093, 2.448], [10.59, 0.416, 2.448], [-0.62, 7.771, 2.448], [4.385, 0.5, 2.553], [5.045, 7.855, 2.553], [-1.22, 4.177, 2.553], [-1.768, 9.662, 2.904], [3.837, 5.984, 2.904], [9.442, 2.306, 2.904], [2.559, 4.306, 2.949], [8.164, 0.628, 2.949], [-3.046, 7.983, 2.949], [3.79, 2.556, 3.16], [4.451, 9.911, 3.16], [-1.815, 6.234, 3.16], [0.645, 3.773, 3.445], [6.25, 0.095, 3.445], [6.91, 7.45, 3.445], [1.771, 1.988, 3.136], [2.431, 9.343, 3.136], [8.036, 5.665, 3.136], [0.579, 0.316, 3.425], [1.239, 7.671, 3.425], [6.844, 3.994, 3.425], [5.826, 2.098, 3.943], [6.486, 9.454, 3.943], [0.221, 5.776, 3.943], [0.09, 9.564, 4.154], [5.695, 5.886, 4.154], [-0.571, 2.208, 4.154], [-2.697, 10.416, 4.492], [2.908, 6.738, 4.492], [8.513, 3.06, 4.492], [3.715, 2.9, 5.107], [4.403, 10.246, 5.12], [-1.877, 6.568, 5.132], [1.013, 3.85, 5.498], [6.633, 0.153, 5.495], [7.315, 7.515, 5.513], [0.232, 0.27, 5.726], [0.902, 7.648, 5.74], [6.502, 3.964, 5.724], [5.47, 2.037, 6.032], [6.175, 9.356, 6.015], [-0.14, 5.727, 6.066], [4.217, 0.427, 6.227], [4.889, 7.776, 6.184], [-1.38, 4.086, 6.268], [0.372, 9.617, 6.297], [5.978, 5.934, 6.299], [-0.283, 2.255, 6.274], [-2.684, 10.867, 6.451], [2.935, 7.198, 6.451], [8.536, 3.474, 6.482], [-1.563, 9.049, 6.54], [4.048, 5.378, 6.54], [9.673, 1.656, 6.542], [2.76, 3.812, 6.718], [8.384, 0.109, 6.724], [-2.787, 7.456, 6.789], [1.747, 1.841, 7.041], [2.472, 9.203, 7.064], [8.068, 5.471, 7.071], [1.643, 5.626, 7.256], [7.239, 1.919, 7.197], [-3.966, 9.294, 7.283], [4.428, 2.923, 7.538], [5.163, 10.181, 7.579], [-1.126, 6.55, 7.627], [0.467, 10.016, 8.332], [6.051, 6.466, 8.345], [-0.256, 2.668, 8.379], [-2.402, 10.989, 8.564], [3.261, 7.265, 8.567], [8.886, 3.4, 8.672], [2.371, 3.683, 8.819], [8.162, 0.13, 8.844], [-3.234, 7.351, 8.885], [1.516, 1.718, 9.166], [2.133, 9.047, 9.157], [7.761, 5.389, 9.127], [0.177, 0.173, 9.427], [0.897, 7.502, 9.376], [6.45, 3.846, 9.084], [2.056, 5.708, 9.409], [7.378, 2.011, 9.394], [-3.57, 9.364, 9.425], [4.488, 3.243, 9.521], [5.218, 10.461, 9.51], [-1.094, 6.976, 9.754], [5.556, 1.337, 9.265], [6.366, 8.786, 9.835], [0.132, 5.134, 9.725], [-0.717, 10.884, 9.794], [4.913, 7.169, 9.865], [-1.191, 3.677, 9.807], [-1.525, 8.948, 9.709], [4.097, 5.196, 9.831], [3.291, 1.716, 10.21], [3.945, 9.039, 10.171], [-2.359, 5.297, 10.158], [0.529, 2.71, 11.383], [4.503, 12.586, 11.036], [1.123, 10.078, 11.321], [6.693, 6.185, 11.362], [-0.889, 7.085, 12.139], [2.773, 6.763, 11.638], [-2.88, 10.403, 11.638], [1.359, 13.731, 11.657]], "held_atoms": [0, 1, 2, 3, 4, 5, 6, 7, 8, 9, 10, 11, 12, 13, 14, 15, 16, 17, 18, 19, 20, 21, 22, 23, 24, 25, 26, 27, 28, 29, 30, 31, 32, 33, 34, 35], "kicked_atoms": [98, 104, 105], "direction_of_the_kick": [0, 0, 1], "moves_of_over_0.2_Å_by_the_end_of_the_trial_at_29.72_eV": {"O 38": [-0.14, -0.25, 0.03], "O 44": [0.01, -0.14, 0.17], "O 49": [0.06, -0.19, 0.23], "O 59": [-0.1, -0.09, 0.15], "Hf 60": [-0.04, -0.18, 0.15], "Hf 61": [0.02, -0.21, 0.19], "Hf 62": [-0.15, -0.06, -0.2], "O 63": [0.2, -0.09, -0.03], "O 64": [-0.1, -0.18, 0.26], "O 67": [-0.06, -0.16, 0.37], "O 68": [-0.1, -0.14, 0.11], "O 72": [-0.21, -0.41, 0.12], "O 73": [-0.28, -0.37, 0.33], "O 75": [-0.18, -0.2, 0.12], "O 76": [-0.18, -0.41, 0.26], "O 77": [-0.2, 0.29, 0.02], "O 79": [-0.13, -0.25, 0.26], "O 80": [-0.01, -0.5, 0.13], "Hf 81": [-0.43, 0.2, 0.65], "Hf 82": [-0.26, -0.59, 0.21], "Hf 83": [-0.33, -0.14, 0.0], "O 84": [-0.22, -0.18, -0.18], "O 85": [-0.15, -0.73, 0.55], "O 86": [0.07, -0.3, 1.0], "Hf 87": [-0.23, -0.68, 0.87], "Hf 88": [0.33, -0.22, 0.03], "Hf 89": [-0.27, 0.07, 0.05], "Hf 90": [0.13, -0.3, 0.1], "Hf 91": [-0.29, -0.23, 0.17], "Hf 92": [-0.23, -0.01, -0.35], "O 93": [0.24, -0.15, 0.63], "O 94": [-0.26, -0.12, 0.33], "O 95": [0.8, -1.73, 1.23], "Hf 96": [-0.12, -0.22, 0.02], "Hf 97": [-0.3, -0.35, 0.42], "Hf 98": [0.63, 4.41, 6.68], "O 99": [-0.33, -0.16, 0.05], "O 100": [-0.16, -0.36, 0.44], "O 102": [-0.31, -0.31, 0.29], "O 103": [3.01, 1.31, 6.08], "Cl 104": [-0.04, 7.26, 6.2], "Cl 105": [-0.29, 5.55, 6.15], "Cl 106": [-0.42, -0.66, 0.21], "Cl 108": [-1.18, -0.11, 0.25], "Cl 109": [0.01, -0.47, 0.62], "Cl 110": [-0.27, 0.42, -0.04], "Cl 111": [3.78, -1.43, -0.64]}}, "run_times": ["r²SCAN relaxation in VASP (112 atoms): 642 s on 32 vCPUs (AMD EPYC).", "single point in VASP (r²SCAN), 8 runs (107 to 112 atoms): 160 to 1,095 s each on 32 vCPUs (AMD EPYC, Intel Xeon).", "single points of a free atom or molecule in VASP, in several spin states (r²SCAN), 5 runs (3 to 5 atoms): 143 to 578 s each on 16 vCPUs (AMD EPYC, Intel Xeon).", "a leg of a r²SCAN trajectory in VASP, 25 runs (112 atoms): 1,371 to 5,049 s each on 32 vCPUs (AMD EPYC, Intel Xeon).", "single points in VASP (r²SCAN, r²SCAN+rVV10, PBEsol, RPBE), 2 runs (109 to 112 atoms): 262 to 424 s each on 32 vCPUs (Intel Xeon).", "single points of a free atom or molecule in VASP, in several spin states (r²SCAN, r²SCAN+rVV10, PBEsol, RPBE) (3 atoms): 710 s on 16 vCPUs (Intel Xeon).", "r²SCAN single point in VASP, with Bader's charges by critic2 (112 atoms): 186 s on 32 vCPUs (AMD EPYC).", "single points in VASP (r²SCAN, HSE06), 2 runs (109 to 112 atoms): 1,004 to 1,975 s each on 32 vCPUs (AMD EPYC, Intel Xeon).", "single points of a free atom or molecule in VASP, in several spin states (r²SCAN, HSE06) (3 atoms): 763 s on 16 vCPUs (AMD EPYC)."]}